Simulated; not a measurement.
{"formula": "HgTe", "space_group": "F-43m", "property": "Seebeck coefficient against doping and temperature", "of": {"carriers": "holes"}, "method": {"name": "Boltzmann equation at a constant relaxation time, on r²SCAN's bands with spin–orbit coupling and without rVV10", "program": "The DFT code and BoltzTraP2 26.3.1", "known_error": "In our tests on six undoped semimetals at 300 K, it had the wrong sign in four, and missed the measured coefficients by 9 to 177 μV/K. In our tests on 18 doped crystals with gaps under 1 eV in r²SCAN, it missed 76 measured coefficients by 24 μV/K in the median, and nine in ten by under 100."}, "notes": ["BoltzTraP2 interpolated the bands from 83 k-points that symmetry leaves distinct, and misses further points near the edges by about 1 meV.", "The undoped values hang on the gap, and the coefficient above all on the assumption that electrons and holes have the same relaxation time.", "Each mass is that of one parabolic band with as many holes and the same conductivity or Seebeck coefficient. Those are of the holes alone, and count the undoped crystal's own among them.", "While one sign of carrier conducts, the coefficient depends on how the relaxation time changes with energy, and not on its length. The second set of values has scattering in proportion to the density of states, which in doped crystals missed measurements by more, nearly always falling short, and sometimes had the wrong sign.", "Doping only moves the Fermi level in the static crystal's bands, which is crude at 10²¹ per cm³. Phonon drag and polarons are left out, and whether the crystal can be so doped or so heated isn't calculated."], "caution": "Some of these results are doubtful; see the notes after them.", "values": {"net_doping_per_cm3": [1e+18, 1e+19, 1e+20, 1e+21], "seebeck_coefficient_microvolt_per_K": {"300 K": [-20, 131, 82, 26], "600 K": [-33, 43, 138, 53], "900 K": [-34, 6, 158, 81]}, "seebeck_coefficient_with_scattering_by_density_of_states_microvolt_per_K": {"300 K": [-102, -99, 43, 8], "600 K": [-90, -101, 11, 14], "900 K": [-80, -87, -50, 22]}, "conductivity_over_relaxation_time_1e18_per_ohm_m_s": {"300 K": [0.65, 0.83, 5.7, 44], "600 K": [1.8, 1.7, 5.6, 43], "900 K": [3.2, 3.1, 5.8, 43]}, "undoped_seebeck_coefficient_microvolt_per_K": {"300 K": -45, "600 K": -41, "900 K": -38}, "undoped_seebeck_coefficient_with_scattering_by_density_of_states_microvolt_per_K": {"300 K": -97, "600 K": -88, "900 K": -79}, "undoped_conductivity_over_relaxation_time_1e18_per_ohm_m_s": {"300 K": 0.68, "600 K": 1.8, "900 K": 3.2}, "undoped_carriers_of_each_sign_per_cm3": {"300 K": 2.4e+18, "600 K": 7.3e+18, "900 K": 1.5e+19}, "fermi_level_below_the_valence_band_top_eV": {"300 K": [-0.03, 0.01, 0.12, 0.48], "600 K": [-0.07, -0.04, 0.1, 0.47], "900 K": [-0.11, -0.08, 0.07, 0.45]}, "conductivity_mass_in_electron_masses": {"300 K": [0.45, 0.46, 0.5, 0.64], "600 K": [0.49, 0.49, 0.52, 0.65], "900 K": [0.52, 0.52, 0.54, 0.65]}, "seebeck_mass_in_electron_masses": {"300 K": [0.57, 0.58, 0.62, 0.86], "600 K": [0.61, 0.61, 0.64, 0.9], "900 K": [0.65, 0.65, 0.68, 0.94]}, "highest_power_factor_over_relaxation_time_1e10_W_per_m_K2_s": {"300 K": 3.9, "600 K": 12, "900 K": 28}, "doping_at_that_power_factor_per_cm3": {"300 K": 6e+19, "600 K": 1e+21, "900 K": 1e+21}, "seebeck_coefficient_at_that_power_factor_microvolt_per_K": {"300 K": 105, "600 K": 53, "900 K": 81}, "with_a_coefficient_of_at_least_100_microvolt_per_K": {"highest_power_factor_over_relaxation_time_1e10_W_per_m_K2_s": {"600 K": 12, "900 K": 25}, "doping_at_that_power_factor_per_cm3": {"600 K": 2e+20, "900 K": 5e+20}, "seebeck_coefficient_at_that_power_factor_microvolt_per_K": {"600 K": 102, "900 K": 101}}, "gap_of_these_bands_eV": 0.0}, "structure": {"cell": {"a": 6.526}, "sites": [["Hg", "4a", 0, 0, 0], ["Te", "4c", 0.25, 0.25, 0.25]], "relaxed_in": "r²SCAN+rVV10", "starting_structure": "a measured one from the Crystallography Open Database"}, "ground_state": {"method": "r²SCAN+rVV10", "program": "dft", "energy_above_hull_meV_per_atom": 0, "magnetic_order": "none"}, "notes_on_the_results": {"notes": ["The undoped crystal's own electrons and holes change the coefficient by 10 μV/K or more up to 10¹⁹ per cm³ at 300 K, up to 10¹⁹ at 600 K and up to 10²⁰ at 900 K, and the second set's often at heavier doping and lower temperature too. Those values, of which some even have their sign reversed, hang on the gap, and on giving electrons and holes the same relaxation time. r²SCAN can close a real gap. HSE06 gives these bands no gap.", "The bands have next to no gap or overlap, against a gap or overlap of under 0.05 eV without spin–orbit coupling. A narrow gap or an overlap can change much with the method, and these results with it.", "Within 0.3 eV of their top, the valence bands have maxima at Γ (one valley).", "If the real crystal has a gap, even HSE06 may leave it too narrow or closed, since the structure was relaxed without one, which can move the bonds that set it.", "The highest power factor is sought among the dopings of 10¹⁷ to 10²¹ per cm³ that give the coefficient the carriers' own sign, and leave the Fermi level within 0.5 eV of the gap. At 600 and 900 K it is still rising at one of those limits. At 600 and 900 K its coefficient is under 100 μV/K in size, so the carriers' own conduction of heat would leave a poor thermoelectric.", "The remaining notes are on the crystal's structure and ground state.", "The ground state's bands, in r²SCAN+rVV10, touch or overlap only slightly, and that functional can close a real gap."]}, "run_times": {"this_property": ["r²SCAN single point, 2 runs (2 atoms): 2 s (5×5×5 k-mesh) and 5 s (15×15×15 k-mesh) on 4 vCPUs.", "r²SCAN single point with band energies, 3 runs (2 atoms, 9×9×9 k-mesh): from 3 s (bands at 2 k-points) to 11 s (bands at 332 k-points) on 4 vCPUs (AMD EPYC), summing to 20 s.", "r²SCAN+SOC single point with band energies, 4 runs (2 atoms, 9×9×9 k-mesh): from 10 s (bands at 24 k-points) to 16 s (bands at 51 k-points) on 4 vCPUs (AMD EPYC), summing to 51 s.", "BoltzTraP2, band interpolation and Boltzmann transport (2 atoms, 8 bands, 83 irreducible k-points): 11 s on 4 vCPUs (AMD EPYC).", "BoltzTraP2, band interpolation and search for valleys (2 atoms, 8 bands, 83 irreducible k-points): 10 s on 4 vCPUs (AMD EPYC).", "Together these used 6.6 vCPU-minutes."]}}